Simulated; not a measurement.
{"formula": "Ba2SnGe", "space_group": "P2_1/m", "property": "electric field gradients and quadrupole couplings", "method": {"name": "r²SCAN", "program": "dft", "known_error": "In our tests on 74 crystals, 83 quadrupole couplings of various elements lay typically 10% from the measured ones, and within 25% four times in five, though small ones can be far off."}, "notes": ["The gradients are for atoms at rest. Vzz is the tensor's principal value of largest size. A coupling is the size of eQVzz/h, for the isotope's tabulated quadrupole moment Q (Stone, IAEA, INDC(NDS)-0833, 2021). A site's number counts its element's sites in the structure's order.", "Spin–orbit coupling is left out, which can move the gradients at and beside Sn. In our tests it moved some heavy elements' by next to nothing, and Bi's in Bi₂Se₃ by over half."], "caution": "Some of these results are doubtful; see the notes after them.", "values": {"sites": {"Ba1": {"Vzz_1e21_V_per_m2": 3.4, "asymmetry": 0.19, "Vzz_axis": "at 88° to its shortest bond (to Ge)", "isotope": "137Ba", "quadrupole_coupling_size_MHz": 19.4, "highest_NQR_line_MHz": 9.76}, "Ba2": {"Vzz_1e21_V_per_m2": 3.27, "asymmetry": 0.52, "Vzz_axis": "at 90° to its shortest bond (to Ge)", "isotope": "137Ba", "quadrupole_coupling_size_MHz": 18.7, "highest_NQR_line_MHz": 9.73}, "Sn": {"Vzz_1e21_V_per_m2": -20.7, "asymmetry": 0.74}, "Ge": {"Vzz_1e21_V_per_m2": -11.4, "asymmetry": 0.63, "isotope": "73Ge", "quadrupole_coupling_size_MHz": 54.0, "highest_NQR_line_MHz": 8.71}}}, "structure": {"cell": {"a": 6.718, "b": 4.509, "c": 9.999, "beta": 105.08}, "sites": [["Ba", "2e", 0.1953, 0.25, 0.427], ["Ba", "2e", 0.7124, 0.25, 0.937], ["Sn", "2e", 0.6455, 0.25, 0.2833], ["Ge", "2e", 0.1485, 0.25, 0.7858]], "relaxed_in": "r²SCAN", "starting_structure": "a calculated one from the Alexandria database"}, "ground_state": {"method": "r²SCAN", "program": "dft", "energy_above_hull_meV_per_atom": 14, "magnetic_order": "none"}, "notes_on_the_results": {"notes": ["At Sn and Ge, a coarser mesh of k-points may change the gradient by up to a quarter, or by 0.04 × 10²¹ V/m² where it is small."]}, "run_times": {"this_property": ["r²SCAN single point with electric field gradients, 2 runs (8 atoms): 19 s (630 k-points) and 37 s (1,386 k-points) on 16 vCPUs (AMD EPYC)."]}}